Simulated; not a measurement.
{"formula": "C14H14N2Na2O5", "space_group": "Pc", "property": "effective masses", "method": {"name": "r²SCAN+rVV10 without spin–orbit coupling or phonons, as the bare bands' conductivity masses, averaged over each edge's carriers at 300 K", "program": "The DFT code and BoltzTraP2 26.3.1"}, "notes": ["The layers lie in the bc plane.", "A carrier's mass is the harmonic mean over directions.", "The distance to the next band is the least at one k-point, among the states within 0.1 eV of the edge.", "A density-of-states mass gives the effective density of states at 300 K, and can lie under the conductivity mass where a band isn't parabolic.", "Values are capped at 50 mₑ. A heavier mass is only rough, and the interpolation's noise can make it far too light.", "Coordinates of k are in the reciprocal axes of the conventional cell.", "The remaining notes are on the crystal's structure and ground state.", "The gap in r²SCAN+rVV10 is typically 20 to 30% too narrow, by our tests."], "caution": "Some of these results are doubtful; see the notes after them.", "structure": {"cell": {"a": 15.301, "b": 5.631, "c": 7.904, "beta": 103.16}, "sites": [["Na", "2a", 0.0008, 0.0977, 0.0073], ["Na", "2a", 0.1184, 0.3603, 0.4078], ["C", "2a", 0.2016, 0.159, 0.07], ["C", "2a", 0.2957, 0.1897, 0.1714], ["C", "2a", 0.3231, 0.3896, 0.279], ["C", "2a", 0.3605, 0.0234, 0.1507], ["C", "2a", 0.4143, 0.4134, 0.3618], ["C", "2a", 0.45, 0.048, 0.2334], ["C", "2a", 0.4766, 0.2458, 0.3392], ["C", "2a", 0.638, 0.2739, 0.0721], ["C", "2a", 0.6693, 0.4727, 0.1733], ["C", "2a", 0.6976, 0.1054, 0.0389], ["C", "2a", 0.7608, 0.5007, 0.2361], ["C", "2a", 0.7903, 0.1272, 0.107], ["C", "2a", 0.8228, 0.3321, 0.2055], ["C", "2a", 0.9204, 0.375, 0.2774], ["O", "2a", 0.0751, 0.2246, 0.6785], ["O", "2a", 0.1405, 0.2968, 0.0983], ["O", "2a", 0.1855, 0.0008, 0.9532], ["O", "2a", 0.9462, 0.4172, 0.8279], ["O", "2a", 0.9747, 0.2033, 0.2838], ["N", "2a", 0.264, 0.4405, 0.8089], ["N", "2a", 0.8464, 0.0467, 0.5665], ["H", "2a", 0.0296, 0.3059, 0.7267], ["H", "2a", 0.1121, 0.134, 0.7762], ["H", "2a", 0.2049, 0.4329, 0.7203], ["H", "2a", 0.2914, 0.281, 0.8487], ["H", "2a", 0.3386, 0.126, 0.5652], ["H", "2a", 0.4343, 0.433, 0.9447], ["H", "2a", 0.4986, 0.0832, 0.7136], ["H", "2a", 0.5466, 0.271, 0.4033], ["H", "2a", 0.5666, 0.2481, 0.0208], ["H", "2a", 0.623, 0.3968, 0.703], ["H", "2a", 0.6735, 0.0495, 0.4601], ["H", "2a", 0.7868, 0.3449, 0.8128], ["H", "2a", 0.8118, 0.1904, 0.5102], ["H", "2a", 0.8957, 0.0966, 0.6691]], "relaxed_in": "r²SCAN+rVV10", "starting_structure": "a measured one from the Crystallography Open Database"}, "values": {"electron_mass_mₑ": 6.9, "electron_masses_by_direction_mₑ": {"along c": 4.8, "along b": 5.0, "normal to the bc plane": 35}, "electron_mass_within_layers_mₑ": 4.9, "electron_density_of_states_mass_mₑ": 4.7, "effective_density_of_conduction_states_at_300_K_per_cm3": 2.5e+20, "conduction_bottom_at": "zone-boundary point k = (0, 0.5, 0)", "distance_to_the_next_conduction_band_eV": 0.03, "hole_mass_mₑ": 6.3, "hole_masses_by_direction_mₑ": {"along b": 4.1, "along c": 4.4, "normal to the bc plane": "over 50"}, "hole_mass_within_layers_mₑ": 4.2, "hole_density_of_states_mass_mₑ": 5.0, "effective_density_of_valence_states_at_300_K_per_cm3": 2.8e+20, "valence_top_at": "zone-boundary point k = (0, 0.5, 0)", "distance_to_the_next_valence_band_eV": 0.07}, "ground_state": {"method": "r²SCAN+rVV10", "program": "dft", "energy_above_hull_meV_per_atom": 117, "magnetic_order": "none"}, "notes_on_the_results": {"notes": ["Holes, whose edge lies at the zone-boundary point k = (0, 0.5, 0): 4.10 mₑ along b, 4.38 along c and over 6700 normal to the bc plane, with a harmonic mean of 6.35. Within the layers the mass runs from 4.10 mₑ along b to 4.38 along c, with a harmonic mean of 4.23. Their density-of-states mass, with all bands and valleys, is 4.95 mₑ. At the edge's own wavevector, the next band lies 0.25 eV lower. Among the states within 0.1 eV of the edge, that vertical distance falls to about 0.07 eV.", "The remaining notes are on the crystal's structure and ground state.", "Its volume ends 5% smaller than in the measured structure from which it began. The calculation leaves out thermal and zero-point expansion."], "on_the_method": {"known_error": "We have no test on bands as narrow as its electrons' and holes', whose masses depend strongly on the functional, and whose real carriers often hop as small polarons."}}, "run_times": {"this_property": ["r²SCAN+rVV10 single point with band energies, 5 runs (74 atoms, 18 k-points): from 36 s (bands at 42 k-points) to 4.6 min (bands at 320 k-points) on 16 vCPUs, summing to 11 min.", "BoltzTraP2, band interpolation and Boltzmann transport (74 atoms, 8 bands, 184 irreducible k-points): 3 s on 4 vCPUs (AMD EPYC).", "Together these used 3.0 vCPU-hours."]}}